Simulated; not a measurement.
{"fragment": "Al(CH3)3", "formula": "AlC3H9", "covered_by": "CH2CHCH2*, 3 in the cell, or 2.9 a nm²", "face": "IrAl(110)", "about": "Part of a network of reactions for the thermal atomic layer deposition of IrAl on itself. The slab was cut from the crystal at rev-vdW-DF2's lattice (a = 3.006 Å), and is 6.5 Å thick, with its lowest 50% of atoms held and Al and Ir outermost. In rev-vdW-DF2 it had the lowest surface energy, by only 1 to 3%, of 8 endings of 5 low-index faces that aren't polar, each in its smallest cell, at chemical potentials midway between those of the film's equilibria with its two neighbouring solids. In rev-vdW-DF2's tests of this slab with Cl, CO and an adatom, a finer k-mesh than the energies' moved an energy of adsorption by up to 0.04 eV (2.2%), a wider cell (where the site was the same) by 0.02 eV (1.0%), and more held layers by 0.08 eV (4.1%), where the percentages are of those energies' mean size.", "method": "Plane-wave PAW DFT in our DFT code. rev-vdW-DF2 made the structures and vibrations, from starts that learned potentials proposed, and r²SCAN+rVV10, optB88-vdW and RPBE are single points on those structures. optB88-vdW is close kin to rev-vdW-DF2, so their agreement shows little. RPBE has no dispersion, so it binds large fragments too weakly, to the slab and to each other. A star marks what is adsorbed. Energies are electronic, with no zero-point energy unless they say so. PET-MAD ran with D3 dispersion. The slab is Al32Ir32, with its lowest 32 atoms held, in a cell of 1.02 nm² by 25 Å, with a dipole correction. Its k-mesh is 2×2 shifted for structures and 3×3 for energies, which are extrapolated from a Gaussian smearing of 0.2 eV. Each energy had a search for lower electronic states. rev-vdW-DF2's also tested for a magnet, and the other methods have spin only where it found one. In a bond or a structure the slab's atoms are marked (s) and the layer's (l), and z is from the slab's highest atom under the layer alone. Atoms count as bonded within 1.22 times the sum of their covalent radii plus 0.1 Å, and hollows of different stacking aren't told apart. Wavenumbers are with the slab held still, so by the reduced mass the stretch of a bond to one of its atoms is too low, by up to about half where that atom is much the lighter. The layer is held still too, so the stretch of a heavy atom's bond to one of its light atoms can be several times too low. The layer's copies are spectators, and whatever the equation names is added to them. Every structure has that same count, which stay whole on the slab but are arranged anew, and its energy is taken against the layer alone, as its own search arranged it, which needn't be the lowest way. What is added can squeeze the spectators into the rest of a small cell, which can cost more than on a wide face at this coverage. Only a metal atom that is added, bare or in a complex, may bond to spectators, and not if one of its ligands is their like. Any other bond to one counts as another species, and so as another step. Whether such a layer would form, or last at a process's temperature, isn't tested here.", "the_layer_alone_in_rev-vdW-DF2": {"copies_by_their_bonds": {"C to 1 Ir (×3)": 3}}, "known_errors": ["Against 9 binding energies of H, O and small molecules on Ru, Rh and Ir, derived from measurements, the mean absolute error was 0.33 eV (29% of the mean size) in rev-vdW-DF2, 0.49 (43%) in r²SCAN+rVV10, 0.33 (29%) in optB88-vdW and 0.29 (25%) in RPBE. In rev-vdW-DF2, all of them were too strong. RPBE's error is mostly that of NH₃ and two alkanes, which it binds too weakly or not at all. In rev-vdW-DF2, 7 differences between them of over 0.2 eV (0.61 on average) were 25% off, and 100% had the right sign. So rev-vdW-DF2 missed our pass mark (0.2 eV and 25%, with differences under 50% off and 85% right in sign). Trends between faces are barely tested. No measured case had a halogen, a precursor or a large ligand, or was on Mo or a compound.", "In all 26 whole reactions that were checked against tabulated enthalpies (of metal halides, carbonyls and RuO₄), all four methods put the way from the gaseous precursor to the film too far uphill, by a mean 1.6 to 1.9 eV a molecule (47% to 57% of the mean size). Their spread doesn't show this error, and how it's shared among the steps is unknown.", "That check is of clean faces. Among spectators only two values were checked, water's binding among O on Ru and CO's barrier to burning among O on Rh (with 0.44 of a layer, against the measured 0.5), and the mean absolute error was 0.18 eV (20% of the mean size) in rev-vdW-DF2, 0.33 (37%) in r²SCAN+rVV10, 0.18 (21%) in optB88-vdW and 0.27 (30%) in RPBE. These are too few for a pass.", "A lower arrangement may exist. A fragment that is no step's reactant has seldom had such a start.", "Of 161 random states and tops on covered faces, a search twice as long from another seed found one lower by over 0.1 eV for 29 (18%), by 1.12 eV at most, and only a higher one for 25. It found one for 1 of the 2 that had none.", "In 14 random cases with no spin in the narrower cells, VASP's r²SCAN+rVV10 gave the saddles' heights over their two ends within 0.008 eV of this program's on average (1.0% of their mean size), and 0.04 eV at worst."], "search": "The learned potential PET-MAD relaxed 56 starts, and then 32 changes to the lowest. The starts brought the free molecule down onto the layer or into a hole in it, or took its poses from the clean face, so a lower form may lie behind a barrier. One more had DFT's state on the clean face, held while the spectators settled. Some were set aside, as it broke up (6 starts). Another learned potential relaxed the lowest again. DFT relaxed 4 of the proposed structures.", "reaction": "Al(CH3)3(g) → Al(CH3)3*", "its_energy_eV": {"covered": {"rev-vdW-DF2": -1.51, "r²SCAN+rVV10": -1.84, "optB88-vdW": -1.5, "RPBE": 0.08, "range": "1.92 eV, 156% of their mean size (0.34 eV without RPBE)", "signs": "differ, but only by RPBE's"}, "clean": {"rev-vdW-DF2": -1.81, "r²SCAN+rVV10": -2.07, "optB88-vdW": -1.77, "RPBE": -0.77}}, "rise_from_the_clean_face_eV": {"rev-vdW-DF2": 0.31, "r²SCAN+rVV10": 0.23, "optB88-vdW": 0.26, "RPBE": 0.85, "range": "0.62 eV, 150% of their mean size (0.08 eV without RPBE)", "signs": "agree"}, "entrance": "PET-MAD pressed the molecule through the layer onto the slab and lifted it off in several ways, and DFT relaxed only the highest point of the lowest one or two, with the height of its centre held and springs that keep its bonds from stretching far, which can raise it. A point whose layer then moved by over 0.8 Å is passed over, so the easiest way in may be lower. It lay 4.5 Å from the slab, and at -0.25 eV against the free molecule in rev-vdW-DF2. So no clear barrier over the gas was seen, but the potential may hide one further in.", "in_rev-vdW-DF2": {"bonded": "Al to 1 Al and 2 Ir; C to 1 Ir", "bonded_on_the_clean_face": "Al to 2 Al and 2 Ir; C to 1 Ir", "bonds_to_the_slab_Å": {"Al1–Ir(s)": [2.48, 3.12], "Al1–Al(s)": [3.13], "C10–Ir(s)": [2.19]}, "own_bonds_Å": {"Al1–C2": 2.01, "Al1–C6": 2.0}, "bader_charge_e": 0.34, "bader_charges_e": {"Al1": 2.15, "C2": -0.67, "C6": -0.68, "C10": -0.24}, "work_function_eV": {"the_layer_alone": 3.97, "with_it": 4.18}, "wavenumbers_cm-1": "73 77 107 154 164 191 200 235 261 282 289 306 432 542 558 590 615 637 699 731 755 1164 1174 1230 1391 1405 1406 1414 1419 1466 2890 2911 2913 2969 2972 2984 2994 3020 3024", "to_the_nearest_spectators_Å": ["C2–H(l) 2.43", "C6–H(l) 2.44", "Al1–H(l) 2.90"], "structure_Å": "Al1 0.00 0.00 2.22; C2 -1.33 0.59 3.61; H3 -2.02 -0.21 3.91; H4 -1.95 1.47 3.36; H5 -0.75 0.86 4.51; C6 1.51 -0.67 3.34; H7 1.15 -1.50 3.98; H8 1.80 0.13 4.03; H9 2.43 -1.02 2.84; C10 1.15 2.33 2.13; H11 0.29 2.01 2.74; H12 2.06 1.97 2.63; H13 1.14 3.42 2.27; Al(s) 2.07 -0.65 -0.04; Ir(s) 1.21 1.83 0.00; Ir(s) -0.53 -0.60 -0.12; H(l) -3.34 0.23 2.29; H(l) 1.32 -2.90 2.36; H(l) -1.95 -2.13 2.55"}, "doubts": ["Some of these results are doubtful; see the notes after them."], "notes_on_the_results": {"doubts": ["Al(CH3)3* is 0.56 eV higher in rev-vdW-DF2 in the lowest pose found with no bond past the usual limit.", "In rev-vdW-DF2 1 of 4 starts of Al(CH3)3* didn't stay as they were. The lowest of those became Al(CH3)2* + CH3*, 0.06 eV below the given state, which may be short-lived.", "On PET-MAD 6 of 56 starts of Al(CH3)3* broke up, so it may split where it reaches the slab, as most of those starts put it in a ready hole in the layer. Its state is only the lowest that stayed whole.", "Al(CH3)3* on the clean face is 0.23 eV higher in rev-vdW-DF2 in the lowest pose found with no bond past the usual limit.", "In rev-vdW-DF2 1 of 4 starts of Al(CH3)3* on the clean face didn't stay as they were. The lowest of those became Al(CH3)2* + CH3*, 0.03 eV below the given state, which may be short-lived."]}, "run_times": ["a search for a fragment's layers with the learned potential PET-MAD (144 atoms): 3,051 s on 16 vCPUs (AMD EPYC).", "anneals by molecular dynamics, and relaxations with a learned potential, and not DFT (88 atoms): 95 s on one shared H100.", "relaxations with a learned potential, and not DFT, 2 runs (88 to 101 atoms): 1 to 2 s each on one shared H100.", "rev-vdW-DF2 relaxation of a slab in our DFT code, 9 runs (88 to 101 atoms): 78 to 621 s each on 16 vCPUs (AMD EPYC, Intel Xeon).", "rev-vdW-DF2 single point on a slab in our DFT code, with a search for lower electronic states, 6 runs (88 to 101 atoms): 20 to 906 s each on 16 vCPUs (AMD EPYC, Intel Xeon).", "a search for a fragment's poses with the learned potential PET-MAD (77 atoms): 707 s on 16 vCPUs (Intel Xeon).", "a search for a fragment's poses among spectators with the learned potential PET-MAD (101 atoms): 878 s on 16 vCPUs (AMD EPYC).", "a search for spectators' places around a held fragment with the learned potential PET-MAD (101 atoms): 227 s on 16 vCPUs (Intel Xeon).", "r²SCAN+rVV10 single point on a slab in our DFT code, with a search for lower electronic states, 4 runs (88 to 101 atoms): 121 to 162 s each on 16 vCPUs (AMD EPYC).", "optB88-vdW single point on a slab in our DFT code, with a search for lower electronic states, 4 runs (88 to 101 atoms): 36 to 63 s each on 16 vCPUs (AMD EPYC, Intel Xeon).", "RPBE single point on a slab in our DFT code, with a search for lower electronic states, 4 runs (88 to 101 atoms): 30 to 39 s each on 16 vCPUs (AMD EPYC).", "rev-vdW-DF2 force constants of an adsorbate by finite differences in our DFT code, 3 runs (101 atoms): 269 to 621 s each on 16 vCPUs (AMD EPYC, Intel Xeon).", "rev-vdW-DF2 relaxation with a molecule's height held in our DFT code, with the learned potential PET-MAD choosing the steps, 2 runs (101 atoms): 76 to 89 s each on 16 vCPUs (AMD EPYC, Intel Xeon)."]}